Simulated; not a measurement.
{"formula": "SrCaZnP2", "space_group": "Cmc2_1", "property": "large polarons", "method": {"name": "r²SCAN, by Fröhlich's model and Feynman's solution of it, from the band masses, the Born charges and the vibrations at Γ", "program": "dft", "known_error": "In our tests on six simple semiconductors and halides, the electrons' coupling lay within 20% of the value that follows from measurements in five (listed by Devreese, arXiv:cond-mat/0004497) and was half of it in CuCl (whose measured phonon we took from memory), and holes, edges of d or f bands and compounds of Pb, Bi or Po weren't tested."}, "notes": ["Masses are in electron masses, at the polar phonons' energy from each band edge, and α is the Fröhlich coupling. The model leaves out short-range forces, which can trap a carrier whatever its α.", "Here k is in the reciprocal vectors of the cell that is given."], "caution": "Some of these results are doubtful; see the notes after them.", "structure": {"cell": {"a": 4.075, "b": 16.369, "c": 7.348}, "sites": [["Sr", "4a", 0, 0.0315, 0], ["Ca", "4a", 0, 0.2065, 0.33], ["Zn", "4a", 0, 0.3789, 0.1061], ["P", "4a", 0, 0.171, 0.7285], ["P", "4a", 0, 0.4235, 0.7988]], "relaxed_in": "r²SCAN", "starting_structure": "a calculated one, made by putting other elements into a structure from the Materials Project or the Crystallography Open Database and relaxing it with the learned potential PET-OMat"}, "values": {"electron_frohlich_coupling": 0.991, "electron_polaron_binding_meV": 34, "electron_polaron_mass_m_e": 0.66, "hole_frohlich_coupling": 0.882, "hole_polaron_binding_meV": 30, "hole_polaron_mass_m_e": 0.47, "mean_longitudinal_polar_phonon_meV": 34}, "ground_state": {"method": "r²SCAN", "program": "dft", "energy_above_hull_meV_per_atom": 62, "magnetic_order": "none"}, "notes_on_the_results": {"notes": ["ε∞ is 8.16 and ε₀ is 15.8, and 1/ε∞ − 1/ε₀, as a mean over directions, is 0.0594. The longitudinal polar modes that screen most lie between 23 and 43 meV.", "Electrons, at a point near k = (0.46, 0.98, 0): the conductivity mass is 0.54, and α uses ⟨√m⟩² = 0.63. Summed over the polar modes, α is 0.99, and with a mean phonon of 33 meV the length √(ħ/2mω) is 13.4 Å. The polaron is bound by 33.6 meV, and its mass is 0.66. With the band's anisotropy, the coupling is taken to add to the polaron's mass as α = 1.16 would in a round band. By direction and band, the masses run from about 0.37 to 2.8 or more, so one mass stands for them only roughly.", "Holes, at Γ: the conductivity mass is 0.38, and α uses ⟨√m⟩² = 0.50. Summed over the polar modes, α is 0.88, and with a mean phonon of 33 meV the length √(ħ/2mω) is 15.1 Å. The polaron is bound by 29.7 meV, and its mass is 0.47. With the band's anisotropy, the coupling is taken to add to the polaron's mass as α = 1.14 would in a round band. By direction and band, the masses run from about 0.16 to 1.2 or more, so one mass stands for them only roughly.", "With so narrow a calculated gap, ε∞ and a light band's mass can be far off, and the polarons' values with them.", "The remaining notes are on the crystal's structure and ground state.", "The crystal lies 62 meV per atom above another structure of this formula, one from OQMD in space group Cmc2_1 too but with its atoms arranged differently.", "At its size, the gap in r²SCAN is typically 20 to 40% too narrow, by our tests, and can be under half the real one."]}, "run_times": {"this_property": ["r²SCAN DFPT Γ-point phonons, permittivity and Born charges with their ground state (10 atoms, 120 k-points, 630-point k-mesh for the density and further k-points of its own for the field's response): 1.8 min on 16 vCPUs (AMD EPYC).", "r²SCAN single point with band energies (10 atoms, 120 k-points, bands at 196 k-points): 10 s on 16 vCPUs (AMD EPYC).", "r²SCAN single point with band energies, 2 runs (10 atoms, 120 k-points): 16 s (bands at 1 k-point) and 36 s (bands at 56 k-points) on 4 vCPUs (Intel Xeon).", "Together these used 35 vCPU-minutes."]}}